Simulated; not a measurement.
{"formula": "Sc2Rh3Al", "space_group": "P4/mmm", "property": "optical response and colour of a metal", "method": {"name": "r²SCAN", "program": "dft", "known_error": "In our tests on 21 metals, its reflectance near 633 nm missed the measured one by 4 percentage points in the median, but by 19 to 28 in copper, TiN and AuAl₂, and in an earlier test by 38 in VN."}, "notes": ["The spectrum is that of independent particles, without local fields or spin–orbit coupling. The free electrons' damping isn't calculated, but taken as 0.1 eV. The transitions between bands are smeared by 0.1 eV, and their lifetimes, which would smooth peaks and dips, are left out.", "A reflectance is a flat surface's at normal incidence, and the colour is that of its mirror reflection in daylight. They and ε are means over polarisations. The film is free-standing and has that mean ε, and the sunlight is AM1.5G. The sphere is far smaller than the wavelength, and a value for a range is a mean over photon energy. The dip is the lowest clear local minimum from 390 to 750 nm, and its place is only rough.", "The lowest plasmon is taken as the first energy at which ε₁ rises through zero with an ε₂ under 2, or under 5 if that zero is sharp. The strongest peak of energy loss can lie far higher. Over 8 eV ε₁ often grazes zero, so the plasmon can be many eV wide, and another zero could have counted. Its energy hasn't been tested against measurement."], "structure": {"cell": {"a": 3.139, "c": 9.381}, "sites": [["Sc", "2g", 0, 0, 0.1735], ["Rh", "1c", 0.5, 0.5, 0], ["Rh", "2h", 0.5, 0.5, 0.3474], ["Al", "1b", 0, 0, 0.5]], "relaxed_in": "r²SCAN", "starting_structure": "a calculated one from the Alexandria database"}, "values": {"unscreened_plasma_energy_of_free_electrons_eV": 3.14, "least_unscreened_plasma_energy_over_polarisations_eV": 1.82, "polarisation_of_plasmon_and_onset": "across c", "lowest_plasmon_eV": 14.33, "interband_onset_eV": null, "reflectance_percent": {"450 nm": 34, "550 nm": 47, "633 nm": 51, "650 nm": 52}, "permittivity_at_633_nm": {"ε1": -1.9, "ε2": 14}, "dip_in_reflectance": {"wavelength_nm": 430, "reflectance_percent": 32}, "interband_ε2": {"0.5 eV": 109, "0.75 eV": 57, "1 eV": 39, "1.25 eV": 24, "1.5 eV": 20, "2 eV": 14, "3 eV": 8.2, "5 eV": 15}, "plasmonic_quality_−ε1/ε2_at_633_nm": 0.13, "colour_CIELAB": {"L*": 74, "a*": 0, "b*": 14, "C*": 14}, "sunlight_absorbed_by_an_opaque_piece_percent": 44, "daylight_through_a_10_nm_film_percent": 35, "width_of_hyperbolic_range_eV": 0.0, "absorption_of_a_small_sphere_in_water_um2_per_um3": {"400 to 700 nm": 20, "700 to 1350 nm": 6.2}, "mean_interband_ε2_from_800_to_2500_nm": 44}, "ground_state": {"method": "r²SCAN", "program": "dft", "energy_above_hull_meV_per_atom": 50, "magnetic_order": "none"}, "notes_on_the_results": {"notes": ["The free electrons' plasma energy is 3.14 eV (3.6 across c and 1.8 along c). The plasmon is given for light polarised across c, where the crystal conducts best. That polarisation's ε₁ first rises through zero at 2.39 eV, but with an ε₂ of 12 that is too damped to count as a plasmon. The lowest zero that is sharp, or has little loss, is the plasmon at 14.33 eV.", "Up to 8 eV, the mean ε₂ of the transitions between bands has a local peak of 17 at 4.6 eV. For light polarised across c, the ε₂ of the transitions between bands is already over 1 at 0.3 eV, the lowest energy that is looked at, so no onset is given. A clear window, in which it stays under 1 just above the plasmon, is looked for only where the plasmon lies under 5 eV.", "At 633 nm, depending on the polarisation, it reflects 49% across c and 55% along c, a contrast of 5 points by the unrounded values.", "Between 0.5 and 5 eV, a small sphere of it in water absorbs with its most prominent peak at 2.56 eV, where its cross-section for each volume is 24 μm² per μm³ and ε is 1.2 + 7.1i for the polarisation that absorbs most. By 5 eV that cross-section has risen further, to 37. The sphere's plasmon needs ε₁ near −3.5 and a small ε₂.", "From 0.3 eV, the lowest energy that is looked at, to 0.45 eV, ε₁ is negative for one polarisation and positive for another, and that is the widest of several such stretches. But to count as hyperbolic it has to be larger in size than ε₂ in both, and no such range is 0.05 eV wide. Within that stretch it comes nearest at 0.30 eV, where ε is −90 + 129i across c and 107 + 215i along c."]}, "run_times": {"this_property": ["r²SCAN single point with independent-particle optics (6 atoms, 600 k-points, 300-point k-mesh for the optics, 93 bands, k·p interpolation between the k-points): 34 s on 4 vCPUs (AMD EPYC)."]}}